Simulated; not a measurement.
{"step": "Zn(C2H5)(acac)* → Zn(C2H5)* + acac*", "abbreviations": {"acac": "acetylacetonate, C5H7O2"}, "face": "Ni(111)", "about": "Part of a network of reactions for the thermal atomic layer deposition of Ni on itself. The slab was cut from the crystal at rev-vdW-DF2's lattice (a = 3.497 Å), and is 6.1 Å thick, with its lowest 50% of atoms held. It's a magnet in rev-vdW-DF2, with up to 0.7 μB on an atom, and the learned potentials that proposed its structures take no spin. In rev-vdW-DF2's tests of this slab with Cl, CO and an adatom, a finer k-mesh than the energies' moved an energy of adsorption by up to 0.01 eV (0.8%), a wider cell (where the site was the same) by 0.007 eV (0.4%), and more held layers by 0.01 eV (0.6%), where the percentages are of those energies' mean size. r²SCAN+rVV10 makes the clean slab a stronger magnet than rev-vdW-DF2 does (0.81 μB an atom against 0.65), and can stand apart on it: counted from CH₄ and H₂, it puts a C atom 0.48 eV higher, against at most 0.13 on the pure metals without spin.", "method": "Plane-wave PAW DFT in our DFT code. rev-vdW-DF2 made the structures and vibrations, from starts that learned potentials proposed, and r²SCAN+rVV10, optB88-vdW and RPBE are single points on those structures. optB88-vdW is close kin to rev-vdW-DF2, so their agreement shows little, and RPBE has no dispersion, so it binds large fragments too weakly. A star marks what is adsorbed. Each fragment is alone in its cell on a clean face, where a film that grows is crowded and rough. Energies are electronic, with no zero-point energy unless they say so. The slab is Ni100, with its lowest 50 atoms held, in a cell of 1.32 nm² by 25 Å, with a dipole correction. Its k-mesh is 2×2 shifted for structures and 2×2 shifted for energies, which are extrapolated from a Gaussian smearing of 0.2 eV. Each energy had a search for lower electronic states. rev-vdW-DF2's also tested for a magnet, and the other methods have spin only where it found one. Wavenumbers are with the slab held still, so by the reduced mass the stretch of a bond to one of its atoms is too low, by up to about half where that atom is much the lighter. Reactants and products are each at their lowest found, and apart, from runs that aren't among those timed here. Free molecules and solids were relaxed in rev-vdW-DF2 too, in cells and meshes of their own, and each method has one cutoff for them and the slab. Atoms count as bonded within 1.22 times the sum of their covalent radii plus 0.1 Å, and hollows of different stacking aren't told apart.", "search": "The learned potential PET-MAD began 32 scans, and refined the lowest, which it also tried at 24 other places. Another learned potential climbed from 32 copies of the lowest tops. DFT tried 2 of the lowest paths, and a lower one may exist. Moves between sites and conformers are taken to be faster than the step. One calculator jumped between all these structures, which is the likely cause of any warning on its trajectory's energy.", "known_errors": ["Against 15 barriers of small molecules on Ru, Rh, Ir and NiAl, derived from measurements (three are those of functionals that match molecular beams, one of them RPBE), the mean absolute error was 0.41 eV (46% of the mean size) in rev-vdW-DF2, 0.50 (55%) in r²SCAN+rVV10, 0.35 (39%) in optB88-vdW and 0.16 (18%) in RPBE. On average rev-vdW-DF2 put the 7 from the gas 0.56 eV (77%) too low, the 5 splittings on the surface 0.29 eV (31%) too low and the 3 recombinations 0.28 eV (22%) too high. In rev-vdW-DF2, 29 differences between them of over 0.2 eV (0.87 on average) were 58% off, and 86% had the right sign. So rev-vdW-DF2 missed our pass mark (0.2 eV and 25%, with differences under 50% off and 85% right in sign). RPBE met it. Trends between faces are barely tested. No measured case had a halogen, a precursor or a large ligand, or was on Mo or a silicide.", "In all 26 whole reactions that were checked against tabulated enthalpies (of metal halides, carbonyls and RuO₄), all four methods put the way from the gaseous precursor to the film too far uphill, by a mean 1.6 to 1.9 eV a molecule (47% to 57% of the mean size). Their spread doesn't show this error, and how it's shared among the steps is unknown.", "A random 162 steps were searched again on PET-MAD alone, about three times as hard and from another seed. In rev-vdW-DF2 its top was over 0.1 eV lower (about 14% of a typical barrier) in 24, and that much higher in 11. Only 10 of the lower ones were converged saddles that lead to the products, and those were at most 0.5 eV lower.", "As a test of the program alone, VASP made r²SCAN+rVV10 single points on the same structures for 1099 steps of smaller fragments without spin. Its barriers differed from our DFT code's by a mean 0.004 eV (0.6% of their mean size), and by at most 0.03."], "outcome": "In DFT a rough band between a minimum of the reactants and one of the products showed no saddle above both, so the top is the highest minimum on it.", "top_above_the_reactants_eV": {"rev-vdW-DF2": 0.01, "r²SCAN+rVV10": 0.02, "optB88-vdW": 0.01, "RPBE": 0.02, "range": "0.01 eV, of values near zero (0.01 eV without RPBE)"}, "top_above_the_free_molecule_eV": {"rev-vdW-DF2": -1.95, "r²SCAN+rVV10": -2.46, "optB88-vdW": -1.98, "RPBE": 0.51, "range": "2.97 eV, 172% of their mean size (0.51 eV without RPBE)", "signs": "differ, but only by RPBE's"}, "reaction_energy_eV": {"rev-vdW-DF2": -0.14, "r²SCAN+rVV10": -0.14, "optB88-vdW": -0.1, "RPBE": -0.35, "range": "0.25 eV, 137% of their mean size (0.04 eV without RPBE)", "signs": "agree"}, "rates": {"about": "By transition-state theory, at kT/h over the highest in free energy of the top and the two sides, with no tunnelling, diffusion or count of equivalent paths. Where two fragments meet, a constant is per site, and is to be multiplied by both coverages. The adsorbate's atoms vibrate harmonically on a rigid slab, with imaginary modes and those under 50 cm⁻¹ raised to that, which understates the entropy of what is loosely bound.", "°C": [200, 300, 400], "forward": {"rev-vdW-DF2_zero_point_change_to_the_top_eV": 0.0, "rev-vdW-DF2_prefactor_over_the_top_at_300_°C_per_s": "1.3e+13", "log10_rate_constant_per_s": {"rev-vdW-DF2": [12.8, 13.0, 13.1], "r²SCAN+rVV10": [12.8, 12.9, 13.0], "optB88-vdW": [12.9, 13.0, 13.1], "RPBE": [12.8, 12.9, 13.0], "range": [0.1, 0.1, 0.1], "range_without_RPBE": [0.1, 0.1, 0.1]}}, "backward": {"rev-vdW-DF2_zero_point_change_to_the_top_eV": -0.01, "rev-vdW-DF2_prefactor_over_the_top_at_300_°C_per_s": "1.1e+13", "log10_rate_constant_per_s": {"rev-vdW-DF2": [11.4, 11.8, 12.0], "r²SCAN+rVV10": [11.3, 11.7, 12.0], "optB88-vdW": [11.9, 12.1, 12.3], "RPBE": [9.1, 9.9, 10.4], "range": [2.8, 2.2, 1.9], "range_without_RPBE": [0.6, 0.4, 0.3]}}, "from_the_gas": {"about": "Of an ideal gas that is trapped at every collision, and then either leaves or takes this step, on 15 sites a nm².", "collisions_per_site_and_s_at_10_Pa": [5800.0, 5300.0, 4900.0], "log10_chance_per_collision": {"rev-vdW-DF2": [0.0, 0.0, 0.0], "r²SCAN+rVV10": [0.0, 0.0, 0.0], "optB88-vdW": [0.0, 0.0, 0.0], "RPBE": [-11.9, -10.9, -10.1], "range": [11.9, 10.9, 10.1], "range_without_RPBE": [0.0, 0.0, 0.0]}}}, "in_rev-vdW-DF2": {"apart": {"Zn(C2H5)(acac)*": "Zn to 3 Ni; C to 1 Ni (×3); O to 2 Ni; O to 1 Ni", "Zn(C2H5)*": "Zn to 3 Ni", "acac*": "C to 1 Ni (×2); O to 2 Ni (×2); C to 2 Ni"}, "along_the_path": {"before": {"eV_against_the_top_on_the_structures_mesh": 0.0, "parting_Zn1–O14_Å": 2.17, "bonded": "Zn to 3 Ni; C to 1 Ni (×3); O to 1 Ni; O to 2 Ni"}, "top": {"eV_against_the_top_on_the_structures_mesh": 0.0, "parting_Zn1–O14_Å": 2.17, "bonded": "Zn to 3 Ni; C to 1 Ni (×3); O to 1 Ni; O to 2 Ni"}, "after": {"eV_against_the_top_on_the_structures_mesh": -0.21, "parting_Zn1–O14_Å": 3.48, "bonded": "Zn to 3 Ni; C to 1 Ni (×2); O to 2 Ni (×2); C to 2 Ni"}}, "at_the_top": {"bonds_to_the_slab_Å": {"Zn1–Ni(s)": [2.46, 2.57, 2.82], "C13–Ni(s)": [2.05], "O14–Ni(s)": [2.0], "C15–Ni(s)": [2.13], "C17–Ni(s)": [2.0], "O22–Ni(s)": [2.05, 2.08]}, "own_bonds_Å": {"Zn1–C2": 1.98, "C2–C5": 1.53, "C9–C13": 1.51, "Zn1–O14": 2.17, "C13–O14": 1.35, "C13–C15": 1.46, "C15–C17": 1.46, "C17–C18": 1.51, "C17–O22": 1.37}, "bader_charge_e": -0.55, "bader_charges_e": {"Zn1": 0.75, "C2": -0.24, "C5": 0.04, "C9": 0.02, "C13": 0.55, "O14": -1.09, "C15": -0.13, "C17": 0.48, "C18": 0.03, "O22": -1.06}, "work_function_eV": {"clean": 5.34, "with_it": 4.58}, "d_band_centre_of_the_bonded_atoms_when_clean_eV": -1.46, "moment_of_the_cell_μB": {"clean": 64.57, "with_it": 62.87}, "largest_move_of_a_slab_atom_Å": 0.16, "wavenumbers_cm-1": "36 46 56 69 78 83 118 134 149 168 183 213 218 228 230 236 255 277 307 364 378 457 475 491 544 609 624 799 827 886 894 926 941 979 988 993 993 1091 1115 1165 1205 1221 1237 1343 1345 1358 1377 1400 1404 1407 1415 1417 1437 1441 2903 2905 2906 2937 2954 2956 2976 2977 3000 3012 3022 3030", "structure_Å": "Zn1 0.00 0.00 2.11; C2 1.07 -0.13 3.77; H3 1.33 -1.19 3.89; H4 0.38 0.14 4.60; C5 2.30 0.77 3.75; H6 2.88 0.69 4.68; H7 2.04 1.83 3.62; H8 2.98 0.50 2.92; C9 -4.35 -0.01 2.86; H10 -5.23 0.64 2.78; H11 -4.06 -0.09 3.92; H12 -4.62 -1.02 2.51; C13 -3.17 0.53 2.08; O14 -2.14 -0.33 2.00; C15 -3.03 1.98 1.98; H16 -3.88 2.52 2.40; C17 -1.81 2.78 1.97; C18 -1.70 3.94 2.92; H19 -2.65 4.51 2.98; H20 -0.90 4.63 2.61; H21 -1.46 3.56 3.93; O22 -0.62 2.18 1.66; Ni(s) -0.94 1.04 -0.04; Ni(s) 0.27 -1.14 -0.05; Ni(s) 1.52 1.00 -0.04; Ni(s) -3.54 1.06 0.13; Ni(s) -2.23 -1.08 0.15; Ni(s) -2.31 3.22 0.08; Ni(s) 0.24 3.18 0.10"}}, "notes": ["Whatever has over nine atoms other than H is in a wider cell than the rest. Each energy is taken against its own cell's clean slab.", "Another path has a saddle in rev-vdW-DF2, at +0.13 eV from this top.", "In RPBE the reactant lies above the free molecule at this structure, so that method's rates here mean little.", "No barrier was sought between the gas and its adsorbed state."], "run_times": ["a search for a fragment's poses with the learned potential PET-MAD (122 atoms): 1,784 s on 16 vCPUs (Intel Xeon).", "a search for a step's saddles with the learned potential PET-MAD (122 atoms): 1,948 s on 16 vCPUs (AMD EPYC).", "rev-vdW-DF2 search for a saddle and its ends in our DFT code, with the learned potential PET-MAD choosing the steps, 2 runs (122 atoms): 1,422 to 8,806 s each on 16 vCPUs (Intel Xeon).", "rev-vdW-DF2 relaxation of a slab in our DFT code (100 atoms): 535 s on 16 vCPUs (Intel Xeon).", "rev-vdW-DF2 single point on a slab in our DFT code, with a search for lower electronic states, 3 runs (100 to 122 atoms): 339 to 577 s each on 16 vCPUs (AMD EPYC, Intel Xeon).", "r²SCAN+rVV10 single point on a slab in our DFT code, with a search for lower electronic states, 2 runs (100 to 122 atoms): 732 to 1,579 s each on 16 vCPUs (Intel Xeon).", "optB88-vdW single point on a slab in our DFT code, with a search for lower electronic states, 2 runs (100 to 122 atoms): 526 to 1,043 s each on 16 vCPUs (Intel Xeon).", "RPBE single point on a slab in our DFT code, with a search for lower electronic states, 2 runs (100 to 122 atoms): 307 to 389 s each on 16 vCPUs (AMD EPYC, Intel Xeon).", "searches for saddles and their ends with a learned potential, and not DFT (122 atoms): 31 s on one shared H100.", "rev-vdW-DF2 force constants of an adsorbate by finite differences in our DFT code, 4 runs (122 atoms): 1,632 to 2,880 s each on 16 vCPUs (AMD EPYC, Intel Xeon)."]}